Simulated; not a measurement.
{"formula": "BiTh2N2", "space_group": "I4/mmm", "property": "barrier to an atom's migration", "of": {"atom": "N", "mechanism": "interstitial", "path": "the easiest that leads in all three directions"}, "method": {"name": "r²SCAN in a supercell, on paths from nudged elastic bands in the learned potential PET-MAD", "program": "The DFT code, with UPET 0.3.1 and ASE 3.30 for the paths", "known_error": ""}, "notes": ["The barrier is the least energy, above the lowest form of one isolated interstitial, at which the hops that were found join into one network in three directions. The energy to make the interstitial, its binding to other defects, and zero-point motion are left out.", "The supercell has 45 atoms and repeats every 11.2 Å, with the crystal's lattice held. The interstitial is neutral, since the crystal is a metal.", "The potential's own figures and the hops' lengths come from structures that the learned potential PET-MAD relaxed and DFT didn't. The potential was trained on r²SCAN.", "The limiting hop is that of DFT's path, and needn't be the one that sets the potential's own barrier.", "The search follows a limited number of forms and hops, and can miss a lower path.", "Fixed settings of the search for hops, unless a run says otherwise: BFGS relaxes the defect's forms to 0.015 eV/Å or for 150 steps, whichever comes first. Each hop is first relaxed halfway along, in up to 5 of the roomiest ways past the atoms in between. Only hops that may bear on a barrier, and a few more, get a band, by one of those ways. Another way gets one only if its middle lies below that band's top, so a lower way can be missed. A band starts with 5 to 9 images between its ends, and has springs of 1 eV/Å² and the improved tangent. FIRE moves it to 0.3 eV/Å or for 25 steps, and then, with its top image climbing and looser limits for the others, to 0.04 eV/Å or for 80 steps. A band that passes a resting place is split there. A top image that hasn't settled is then moved on its own, by BFGS. A hop is given up if its ends relax to other places, if over 0.12 eV/Å is left on its top image, or if an atom jumps over 2.2 Å between images. In a larger cell BFGS relaxes each form and saddle to 0.01 eV/Å or for 110 steps, with a saddle kept from moving along its unstable mode, or along its band if none is found. It counts as lost there if its fastest atom's distance to one of its 4 nearest neighbours changes by over 0.3 Å. Any band still running 120 minutes into the search is stopped, and so is any relaxation at 180 minutes.", "Fixed settings of the denser bands in PET-MAD: up to 12 hops that still have no saddle, and may decide the easiest path or the barrier that was asked for, get such bands from two starts, and keep the lower. Those have 7 to 35 images between their ends, whatever number the run has set, and springs of 5 eV/Å². FIRE moves them whole for up to 250 steps, and only then do their top images climb, by BFGS. They are given up 220 minutes into the search, and in this potential the search's other two limits on time are 180 minutes longer than usual.", "Fixed settings of DFT's correction of a hop: it takes up to 10 quasi-Newton steps, which start from the potential's force constants and move no atom over 0.2 Å. They end once the next is predicted to change the energy by under 0.02 eV, or 0.06 after the last that is allowed, and that change is added. A saddle whose first forces reach 0.15 eV/Å (rms) is also tested by a step off it, if any step is left.", "The values leave out spin–orbit coupling."], "caution": "Some of these results are doubtful; see the notes after them.", "values": {"barrier_in_all_three_directions_eV": 2.29, "hops_calculated_in_DFT": [{"between": "form C and form D", "atoms_move_by_Å": [2.42, 1.35], "saddle_above_the_lowest_form_eV": 2.27}, {"between": "form D and form D", "atoms_move_by_Å": [1.35, 1.35], "saddle_above_the_lowest_form_eV": 2.29}], "energy_above_the_lowest_form_eV": {"form B": 0.0, "form A": 0.15}, "neighbours_of_the_atom_that_moves_farthest": {"at_the_limiting_saddle": "1 N at 1.45 Å", "nearest_other_atom_there": "Th at 2.21 Å"}, "by_the_learned_potential_alone": {"barrier_in_all_three_directions_without_size_correction_eV": 1.7, "energies_along_the_limiting_hop_without_size_correction_eV": [1.43, 1.52, 1.64, 1.69, 1.66, 1.53, 1.42], "limiting_hop_bows_by_Å": 0.1}}, "structure": {"cell": {"a": 4.071, "c": 14.131}, "sites": [["Bi", "2a", 0, 0, 0], ["Th", "4e", 0, 0, 0.3313], ["N", "4d", 0, 0.5, 0.25]], "relaxed_in": "r²SCAN", "starting_structure": "a measured one from the Crystallography Open Database"}, "ground_state": {"method": "r²SCAN", "program": "dft", "energy_above_hull_meV_per_atom": 0, "magnetic_order": "none"}, "notes_on_the_results": {"notes": ["As the potential relaxes it in this supercell, without DFT, the interstitial can rest in several forms. Form A is at (0.00, 0.50, 0.06), with 2 Bi at 2.31 Å and 2 Th at 2.47 Å. Form B, which is as low, is at (0.00, 0.28, 0.50), with 2 Bi at 2.34 Å and 2 Th at 2.50 Å. Form C, which is 0.84 eV higher, is at (0.37, 0.50, 0.38), with 1 Bi at 2.11 Å, 2 Th at 2.46 Å and 3 N at 2.67 to 2.96 Å. Form D, which is 1.43 eV higher, is at (0.21, 0.50, 0.32), with 1 N at 1.43 Å.", "The path also needs 2 other kinds of hop, with lower saddles, which this calculation left to the potential. As the potential relaxes it, form C has equivalent places 0.7 Å apart, which the search counts as one. No saddle was sought for the step between them, so if the path needs that step, the barrier may be higher.", "The barrier isn't corrected for the strain between the defect and its periodic copies, which is often worth 0.1 eV. The potential's correction, from a cell of 270 atoms (18.7 Å), wasn't applied, since not every form and saddle could be followed into that cell.", "On the potential's interstitial and saddle, r²SCAN found forces of 0.16 eV/Å (rms). Relaxing them in r²SCAN moved atoms by up to 0.25 Å. That took 1 step for the interstitial and 2 steps for the saddle.", "Of 16 candidate hops, the potential has a finished band for 8. The search dropped 7 of the 16 beforehand, for lying over about 5 eV halfway or for sliding to another resting place. With no correction for the cell's size, it has the limiting hop's top at 1.69 eV. The lowest hops that this calculation left to the potential are one from form B to form A, of 1.18 Å in the ac plane, with its top at 0.19 eV; one from form B to form B, of 1.63 Å along ⟨110⟩, at 0.41 eV; one from form C to form C, of 1.04 Å along a, at 0.86 eV. Those with no finished band include one from form D to form D, in which 2 atoms move, by 1.35 and 1.35 Å, whose roughly relaxed middle lies at 2.49 eV.", "The easiest path, which crosses the crystal in the ab plane, takes 0.51 eV, by a calculation that rests partly on structures which only the potential relaxed.", "To the potential this lattice is stretched, with a mean tension of 2.7 GPa, which can shift its own values.", "In the supercell the potential has 0.41 eV for the saddle that limits its own easiest path, and on the same structures, with no atom moved, a second potential, PET-OMat, has 0.20 eV."]}, "run_times": {"this_property": ["The learned potential PET-MAD, relaxations and nudged elastic bands for an interstitial's hops, then single points of the smaller cell in PET-OMat (46 atoms, at least 8 paths, minima and saddles relaxed again with 271 atoms): 25 min on 16 vCPUs (Intel Xeon).", "The learned potential PET-MAD, finite-difference Hessian to precondition DFT's steps, 4 runs (46 atoms): 22 to 40 s each on 4 vCPUs, summing to 1.8 min.", "r²SCAN single point, 13 runs (46 atoms, 75 k-points): 57 s to 3.4 min each on 16 vCPUs (AMD EPYC), summing to 22 min.", "Together these used 13 vCPU-hours."]}}